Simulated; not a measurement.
{"formula": "HgCr2S4", "space_group": "Fd-3m", "property": "the electronic and static permittivities, Born charges and optical vibrations at Γ", "method": {"name": "the dielectric response, starting from the crystal as relaxed in HSEsol", "program": "our DFT code", "run_in": "HSEsol", "as_run": ["Our DFT code calculated the response to a field and the vibrations at Γ by perturbation theory in HSEsol, for the relaxed crystal, in its magnetic order. The force constants come from a coarser k-mesh than usual, on which soft polar vibrations come out too soft."], "by_quantity": ["birefringence: HSEsol, of the electrons alone, at long wavelengths; in size", "refractive index: HSEsol, of the electrons alone, at long wavelengths"], "in_general": "Perturbation theory gives the electronic permittivity and, except in most magnets, the Born charges. Where it can't take the ground state's functional, another stands in. Harmonic vibrations give the ions' part. Against measurements, r²SCAN's electronic permittivity was typically 5% off (HSE06's 2%), at worst 31% high or 66% low, and the top frequency 3%. Across 120 crystals, r²SCAN's static permittivity was typically 4% off below 20, and 21% above. Our DFT code gives the electrons' response and force constants. A repeat uses VASP. Our own scripts take slopes where runs give only forces or Berry phases, impose symmetry and sum rules, find the modes, and apply Gonze and Lee's formulas."}, "caution": "Some of these results are doubtful; see the notes after them.", "values": {"electronic_permittivity": 8.62, "static_permittivity": 11.9, "refractive_index": 2.936, "birefringence": 0, "lowest_optical_vibration_at_Γ_in_cm⁻¹": 69, "highest_vibration_at_Γ_without_the_longitudinal_shift_in_cm⁻¹": 398, "highest_vibration_at_Γ_with_the_longitudinal_shift_in_cm⁻¹": 398}, "structure": {"origin_choice": 2, "cell": {"a": 10.181}, "sites": [["Hg", "8a", 0.125, 0.125, 0.125], ["Cr", "16d", 0.5, 0.5, 0.5], ["S", "32e", 0.2657, 0.2657, 0.2657]], "relaxed_in": "HSEsol", "starting_structure": "a calculated one from the Materials Project"}, "notes_on_the_results": {"notes": ["Our DFT code calculated the response to a field and the vibrations at Γ by perturbation theory in HSEsol, for the relaxed crystal, in its magnetic order. The force constants come from a coarser k-mesh than usual, on which soft polar vibrations come out too soft.", "Electronic permittivity ε∞, with the ions held: 8.62. Well below the gap and above the vibrations, the mean gives a refractive index of 2.936.", "Born charges in e, as means over directions: Hg +2.54, Cr +2.21 (principal values +1.53, +1.53 and +3.57), S −1.74.", "Static permittivity, with the ions free and the cell held: 11.9. Of the 3.31 that the ions add to the mean, 1.35 comes from the vibration at 341 cm⁻¹ (kinetic energy 52% Cr and 48% S), 1.34 from that at 80 cm⁻¹ (47% Hg, 28% S and 26% Cr) and 0.41 from that at 380 cm⁻¹ (61% S and 38% Cr). The polar vibrations' mean frequency, weighted by what each adds and taken over inverse squares, is 120 cm⁻¹.", "Optical vibrations at Γ, without the longitudinal shift, in cm⁻¹: 69 (×3), 80* (×3), 133 (×3), 213 (×2), 243* (×3), 249 (×3), 268 (×2), 280 (×3), 310 (×2), 316, 318 (×3), 341* (×3), 345 (×3), 380* (×3), 395, 398. Those marked * are infrared-active. The lowest one's kinetic energy is 97% Hg, and the highest one's 100% S. With the field that a long polar wave brings, the polar vibrations reach 396 cm⁻¹ at most, so the highest frequency is still the 398 of one that isn't polar."]}, "run_times": {"this_calculation": ["Our DFT code, HSEsol DFPT Γ-point phonons with their ground state (14 atoms, 16 k-points, spin-polarised): 3.7 min on 32 vCPUs (AMD EPYC).", "Our DFT code, HSEsol single point (14 atoms, 3×3×3 k-mesh, spin-polarised): 51 s on 16 vCPUs (AMD EPYC).", "Our DFT code, HSEsol DFPT permittivity and Born charges with their ground state (14 atoms, 3×3×3 k-mesh, 6×6×6 k-mesh for the field's response in a reduced basis, 2×2×2 k-mesh for the exact exchange in that response, spin-polarised): 6.1 min on 32 vCPUs (AMD EPYC).", "Together these used 5.5 vCPU-hours."]}}